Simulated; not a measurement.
{"material": "amorphous SiO₂/largely crystalline HfO₂ with an oxide layer of 50% Ge and 50% Lu, at 10.9×10¹⁴ cations/cm²", "family": "thinner and thicker dipole layers between amorphous silica and largely crystalline hafnia", "design": {"dopant": "Ge", "codopant": "Lu", "share": 50, "cations": 12}, "added_cations_1e14_per_cm2": {"Ge": 5.44, "Lu": 5.44}, "method": "Learned potentials made this structure. NEP89 quenched the two films, and PET-MAD relaxed them, and then, with every mass set to 25 u, melted the middle of the stack at 5000 K, held it at 3200 K for 4.5 ps, cooled it to 1400 K in 9 ps and then to 100 K, and relaxed it. r²SCAN at 500 eV (PAW, Γ point, dipole correction) then relaxed it for up to 12 steps, towards 0.12 eV/Å. Atoms tagged 0 stayed where the potentials put them, and those tagged 2 moved as one body. The undoped stacks' and crystalline oxides' values were calculated beforehand in the DFT code, with the same PAW files. A threshold shift is the vacuum step of a blank, which is the same stack with a layer of HfO₂, less this stack's. The blank's layer has as many cations as this one. What HSE06 adds to the blank is taken from a blank with eight. No cell was tested for whether bonds still join the silica to the hafnia.", "check_against_measurements": "At this dose the method failed its check. With La, Al and Y, mean shifts from the blank were 0.37 V off, where predicting no shift gives 0.29, though the three came out in the measured order. From the stack with no layer, which wasn't the check's zero, they were 0.20 V off. The measured values were interpolated or scaled from other doses, and the other elements and quantities are unchecked at this one. No measured shift was compared for Ge. No measured shift was compared for Lu.", "limits": "There is no silicon channel, gate metal or fixed charge, and the layer was put at the interface by hand. The potentials have no explicit long-range electrostatics. PET-MAD's energies favour large dipoles more than r²SCAN's do, so it probably exaggerates differences between layers. The slab's free faces can set its gap. The melt's height is fixed by an assumed volume for each oxide, which the added thickness mostly repeats.", "note": "This is one small glass. Its step scatters from glass to glass by 0.6 to 1.2 V, depending on the layer, so only the mean of many is a prediction. A state's shares are as the DFT code divides it among the atoms, and another division would give other shares.", "zero_of_the_shifts": "The blank only adds HfO₂ to HfO₂, which should shift nothing, yet its vacuum step lies 0.41 ± 0.05 V from that of the stack with no layer, for an unknown cause. So the zero of these shifts is unsure by about that much, and those from the blank were mostly more negative than the measured ones. This layer's mean shift is negative from the blank and positive from the stack with no layer, so the calculation doesn't show which way it moves a threshold.", "threshold_shift_of_all_cells_V": {"mean": -0.181, "standard_error": 0.082, "cells": 127, "mean_from_the_stack_with_no_layer": 0.219}, "r2SCAN": {"vacuum_step_hafnia_less_silica_eV": -1.493, "slab_gap_eV": 3.866, "highest_filled_state_shares": {"O": 0.92, "Si": 0.0, "Hf": 0.04, "Ge": 0.01, "Lu": 0.04}, "lowest_empty_state_shares": {"O": 0.51, "Si": 0.0, "Hf": 0.29, "Ge": 0.18, "Lu": 0.02}, "threshold_shift_V": -0.423, "largest_force_left_eV_per_angstrom": 0.099, "dopants": {"Ge": {"effective_coordination_number": 4.04, "oxygen_bond_angstrom": 1.777, "share_of_its_oxygens_on_Si": 0.18, "share_of_its_oxygens_on_Hf": 0.59}, "Lu": {"effective_coordination_number": 4.85, "oxygen_bond_angstrom": 2.187, "share_of_its_oxygens_on_Si": 0.46, "share_of_its_oxygens_on_Hf": 0.39}}, "Si_O_Si_bridges": 41, "oxygens_on_one_Si": 14, "O_O_bonds": 0}, "structure_from_the_learned_potentials": {"cell_angstrom": [10.5, 10.5, 30.0], "elements": "O Si Si Si O O O Si O O O Si Si O Si O Si Si Si O Si O O Si O O O Si Si O O O O O Si O O Si O O Si O O O O Si O O Si O O O O Si O Si O O O Si Si O O Si O O O O O O O O O O O O O O O Hf O O O Hf O O O Hf O O Hf O Hf O O O O Hf O O O Hf O O Hf O O Hf Hf Hf O O O Hf O Hf O O O O O Hf Hf Hf Hf O O O Hf Hf O O Hf O O O Hf Hf Hf O Hf O O O O Ge O O O O O O O O Lu Ge O Lu O Lu O O O Lu Ge O O Ge O Lu O Ge O O Lu Ge O", "tags": "001111000001101110010001101001100011101001111100110101001111100011011110122121111112121212212111211222211221211221212212121221111222122211212221111111111111111111111111111111111", "positions_angstrom": [[3.377, 3.662, 5.677], [4.443, 4.417, 6.661], [7.272, 6.725, 8.775], [2.652, 3.882, 14.046], [8.848, 8.686, 14.186], [9.61, 6.161, 14.465], [4.053, 10.207, 8.126], [3.452, 9.07, 7.123], [10.32, 10.194, 5.491], [0.429, 7.787, 6.774], [9.6, 4.135, 6.989], [2.552, 9.512, 12.058], [4.327, 10.083, 9.772], [0.727, 4.237, 5.034], [5.216, 3.569, 12.147], [3.056, 10.418, 10.769], [8.375, 7.174, 14.266], [1.226, 7.245, 8.123], [0.24, 4.218, 8.107], [4.844, 6.844, 12.154], [5.361, 7.169, 6.606], [0.87, 9.965, 7.946], [9.397, 2.346, 5.0], [9.565, 8.545, 9.833], [0.931, 1.351, 9.59], [4.699, 8.564, 6.219], [9.322, 3.634, 14.08], [9.644, 3.925, 5.402], [10.428, 0.563, 8.621], [2.498, 7.968, 11.507], [9.379, 10.168, 9.458], [4.219, 6.012, 6.538], [7.773, 5.666, 7.633], [6.551, 6.678, 5.614], [1.024, 2.755, 10.36], [4.94, 3.832, 10.58], [10.354, 3.676, 9.577], [0.819, 9.331, 6.446], [7.829, 1.983, 10.893], [2.749, 7.837, 7.961], [1.814, 3.294, 5.88], [8.412, 7.825, 8.952], [0.482, 2.561, 11.833], [1.278, 10.018, 12.914], [3.393, 6.679, 19.721], [3.859, 7.223, 10.962], [6.019, 4.172, 6.268], [0.948, 5.666, 8.219], [6.581, 1.099, 11.338], [5.599, 0.508, 10.145], [9.992, 1.498, 7.368], [6.829, 6.205, 10.262], [1.41, 1.772, 5.47], [3.715, 4.369, 9.705], [2.364, 9.515, 5.995], [7.235, 5.285, 6.124], [3.935, 9.495, 13.061], [2.408, 3.545, 10.179], [0.492, 7.885, 9.42], [10.444, 4.772, 14.581], [7.399, 5.722, 11.713], [4.112, 3.984, 8.186], [5.928, 7.349, 8.133], [10.37, 1.303, 5.786], [7.431, 6.913, 12.892], [1.31, 4.801, 13.686], [1.483, 3.366, 7.478], [7.191, 10.316, 12.159], [4.737, 8.546, 10.306], [8.906, 5.294, 11.51], [3.505, 5.977, 9.974], [8.346, 4.826, 5.007], [5.209, 1.606, 21.386], [3.383, 5.372, 23.182], [10.382, 0.121, 23.179], [8.617, 1.488, 21.368], [6.882, 7.899, 22.992], [5.321, 6.668, 21.422], [3.877, 3.957, 12.967], [0.251, 3.06, 17.59], [1.605, 6.766, 21.391], [1.553, 1.506, 21.298], [8.612, 4.032, 21.047], [10.383, 3.898, 24.568], [8.852, 6.396, 17.686], [8.631, 2.604, 24.94], [1.773, 4.014, 20.808], [1.632, 1.235, 23.462], [3.418, 1.162, 19.379], [5.132, 7.857, 24.948], [3.383, 3.897, 24.565], [0.139, 7.082, 19.295], [5.134, 1.234, 23.462], [4.78, 4.959, 17.686], [1.097, 1.356, 17.107], [8.518, 9.282, 21.117], [3.381, 2.646, 22.979], [8.456, 0.345, 19.736], [5.868, 9.193, 14.734], [1.636, 5.044, 24.999], [3.382, 0.119, 23.176], [8.633, 6.49, 23.479], [1.632, 2.604, 24.933], [2.165, 2.406, 14.33], [9.697, 8.134, 17.586], [8.633, 10.301, 24.996], [10.383, 5.374, 23.187], [6.579, 8.345, 20.922], [10.382, 9.154, 24.575], [3.42, 2.507, 20.872], [6.624, 9.93, 19.573], [5.133, 2.603, 24.934], [10.375, 2.65, 22.981], [6.832, 2.973, 20.825], [5.133, 5.043, 24.998], [10.304, 8.247, 20.939], [10.374, 7.901, 22.993], [8.63, 7.858, 24.954], [8.884, 2.631, 16.882], [6.881, 2.647, 22.98], [1.723, 9.167, 20.765], [8.632, 1.237, 23.465], [8.579, 5.638, 19.54], [5.135, 6.486, 23.476], [6.884, 3.896, 24.567], [10.022, 9.553, 19.099], [4.554, 9.01, 20.61], [7.296, 1.939, 19.198], [4.81, 10.242, 18.596], [3.383, 9.152, 24.571], [6.885, 5.372, 23.184], [1.634, 10.3, 24.993], [10.398, 2.99, 20.914], [5.132, 10.299, 24.994], [1.63, 7.858, 24.946], [8.634, 5.045, 25.0], [1.59, 5.617, 19.559], [5.279, 5.711, 19.574], [6.883, 9.152, 24.574], [5.412, 1.153, 17.465], [1.633, 6.487, 23.476], [6.884, 0.119, 23.179], [3.38, 7.897, 22.991], [8.85, 6.721, 21.265], [7.28, 7.067, 15.487], [4.091, 9.326, 14.849], [10.306, 4.426, 19.194], [6.949, 4.466, 19.157], [3.41, 7.806, 15.447], [10.231, 1.763, 19.31], [3.172, 10.47, 15.664], [9.589, 1.009, 14.46], [0.784, 8.605, 16.465], [9.361, 8.456, 11.394], [1.494, 0.286, 19.167], [8.614, 2.297, 15.138], [6.593, 4.456, 12.396], [1.314, 0.739, 15.029], [4.882, 3.975, 20.538], [5.988, 8.581, 12.544], [5.612, 2.005, 12.322], [0.362, 4.36, 16.072], [2.88, 9.258, 18.174], [9.062, 3.316, 11.882], [2.438, 8.16, 16.877], [2.186, 4.045, 18.148], [8.134, 9.263, 17.012], [6.715, 8.551, 16.267], [6.922, 2.456, 15.228], [6.546, 2.837, 17.33], [3.36, 4.554, 15.366], [3.104, 8.023, 21.019], [6.873, 7.032, 19.454], [5.36, 8.665, 17.325], [9.448, 10.004, 12.74], [3.177, 4.968, 17.003], [2.224, 6.45, 17.43]]}, "structure_after_r2SCAN": {"cell_angstrom": [10.5, 10.5, 30.0], "elements": "O Si Si Si O O O Si O O O Si Si O Si O Si Si Si O Si O O Si O O O Si Si O O O O O Si O O Si O O Si O O O O Si O O Si O O O O Si O Si O O O Si Si O O Si O O O O O O O O O O O O O O O Hf O O O Hf O O O Hf O O Hf O Hf O O O O Hf O O O Hf O O Hf O O Hf Hf Hf O O O Hf O Hf O O O O O Hf Hf Hf Hf O O O Hf Hf O O Hf O O O Hf Hf Hf O Hf O O O O Ge O O O O O O O O Lu Ge O Lu O Lu O O O Lu Ge O O Ge O Lu O Ge O O Lu Ge O", "tags": "001111000001101110010001101001100011101001111100110101001111100011011110122121111112121212212111211222211221211221212212121221111222122211212221111111111111111111111111111111111", "positions_angstrom": [[3.377, 3.662, 5.677], [4.443, 4.417, 6.661], [7.291, 6.752, 8.751], [2.753, 3.941, 13.96], [8.885, 8.701, 14.124], [9.721, 6.2, 14.396], [4.053, 10.207, 8.126], [3.452, 9.07, 7.123], [10.32, 10.194, 5.491], [0.429, 7.787, 6.774], [9.6, 4.135, 6.989], [2.598, 9.513, 12.021], [4.352, 10.082, 9.754], [0.727, 4.237, 5.034], [5.301, 3.597, 12.079], [3.084, 10.434, 10.74], [8.454, 7.174, 14.217], [1.226, 7.245, 8.123], [0.24, 4.218, 8.107], [4.855, 6.839, 12.119], [5.361, 7.169, 6.606], [0.87, 9.965, 7.946], [9.397, 2.346, 5.0], [9.561, 8.542, 9.818], [0.976, 1.344, 9.55], [4.699, 8.564, 6.219], [9.424, 3.683, 13.993], [9.644, 3.925, 5.402], [10.428, 0.563, 8.621], [2.51, 7.977, 11.467], [9.403, 10.181, 9.497], [4.219, 6.012, 6.538], [7.773, 5.666, 7.633], [6.551, 6.678, 5.614], [1.086, 2.726, 10.348], [5.03, 3.879, 10.516], [10.391, 3.654, 9.584], [0.819, 9.331, 6.446], [7.888, 1.958, 10.855], [2.749, 7.837, 7.961], [1.814, 3.294, 5.88], [8.424, 7.869, 8.883], [0.532, 2.504, 11.813], [1.321, 10.033, 12.862], [3.556, 6.662, 19.631], [3.867, 7.223, 10.935], [6.019, 4.172, 6.268], [0.948, 5.666, 8.219], [6.618, 1.1, 11.299], [5.637, 0.495, 10.115], [9.992, 1.498, 7.368], [6.881, 6.27, 10.258], [1.41, 1.772, 5.47], [3.745, 4.377, 9.702], [2.364, 9.515, 5.995], [7.235, 5.285, 6.124], [3.995, 9.483, 12.993], [2.467, 3.521, 10.198], [0.49, 7.884, 9.42], [10.552, 4.81, 14.5], [7.488, 5.735, 11.67], [4.112, 3.984, 8.186], [5.928, 7.349, 8.133], [10.37, 1.303, 5.786], [7.486, 6.888, 12.872], [1.411, 4.851, 13.597], [1.483, 3.366, 7.478], [7.211, 10.324, 12.132], [4.745, 8.542, 10.272], [8.99, 5.32, 11.429], [3.501, 5.978, 9.952], [8.346, 4.826, 5.007], [5.37, 1.579, 21.274], [3.544, 5.356, 23.073], [10.543, 0.105, 23.07], [8.765, 1.459, 21.256], [7.043, 7.883, 22.882], [5.487, 6.643, 21.315], [3.96, 4.009, 12.872], [0.374, 3.053, 17.49], [1.751, 6.734, 21.281], [1.706, 1.486, 21.189], [8.769, 4.004, 20.947], [10.544, 3.882, 24.458], [9.001, 6.358, 17.603], [8.792, 2.588, 24.83], [1.938, 3.986, 20.681], [1.794, 1.219, 23.352], [3.564, 1.144, 19.27], [5.293, 7.841, 24.838], [3.544, 3.881, 24.455], [0.288, 7.065, 19.191], [5.295, 1.218, 23.352], [4.925, 4.873, 17.604], [1.187, 1.34, 16.992], [8.67, 9.262, 21.004], [3.542, 2.63, 22.869], [8.597, 0.323, 19.619], [5.954, 9.174, 14.663], [1.798, 5.028, 24.889], [3.544, 0.103, 23.067], [8.794, 6.474, 23.37], [1.793, 2.588, 24.823], [2.267, 2.47, 14.267], [9.812, 8.104, 17.491], [8.794, 10.285, 24.886], [10.544, 5.358, 23.077], [6.742, 8.324, 20.813], [10.543, 9.138, 24.465], [3.574, 2.482, 20.762], [6.768, 9.914, 19.479], [5.294, 2.587, 24.824], [10.536, 2.633, 22.871], [6.986, 2.941, 20.719], [5.294, 5.027, 24.888], [10.457, 8.234, 20.831], [10.535, 7.885, 22.884], [8.791, 7.842, 24.844], [8.998, 2.662, 16.788], [7.042, 2.631, 22.87], [1.879, 9.14, 20.659], [8.793, 1.221, 23.355], [8.725, 5.607, 19.453], [5.296, 6.47, 23.366], [7.045, 3.88, 24.458], [10.17, 9.536, 18.99], [4.711, 8.98, 20.515], [7.45, 1.924, 19.083], [4.952, 10.219, 18.509], [3.544, 9.136, 24.462], [7.046, 5.356, 23.074], [1.795, 10.283, 24.883], [10.562, 2.972, 20.808], [5.293, 10.283, 24.884], [1.791, 7.842, 24.836], [8.796, 5.029, 24.89], [1.735, 5.607, 19.446], [5.432, 5.689, 19.482], [7.044, 9.136, 24.464], [5.568, 1.101, 17.354], [1.794, 6.471, 23.366], [7.045, 0.103, 23.07], [3.542, 7.881, 22.881], [9.01, 6.706, 21.165], [7.38, 7.04, 15.452], [4.177, 9.334, 14.777], [10.462, 4.41, 19.108], [7.092, 4.442, 19.076], [3.516, 7.806, 15.364], [10.386, 1.756, 19.205], [3.262, 10.5, 15.561], [9.652, 1.049, 14.374], [0.898, 8.508, 16.372], [9.314, 8.435, 11.372], [1.632, 0.276, 19.046], [8.706, 2.36, 15.053], [6.696, 4.449, 12.331], [1.415, 0.774, 14.905], [5.031, 3.948, 20.442], [6.048, 8.545, 12.465], [5.654, 2.026, 12.259], [0.481, 4.378, 15.983], [2.992, 9.236, 18.074], [9.131, 3.328, 11.789], [2.555, 8.114, 16.803], [2.325, 3.988, 18.038], [8.244, 9.247, 16.926], [6.815, 8.544, 16.189], [7.013, 2.538, 15.137], [6.62, 2.85, 17.25], [3.491, 4.623, 15.254], [3.259, 8.003, 20.914], [7.028, 7.008, 19.35], [5.472, 8.621, 17.263], [9.448, 10.042, 12.675], [3.324, 4.916, 16.913], [2.398, 6.403, 17.375]]}, "run_times": ["melt and quench of 2 cells with the learned potential PET-MAD, 64 runs (177 atoms): 4,263 to 6,006 s each on 4 vCPUs (AMD EPYC).", "r²SCAN relaxation, 127 runs (177 atoms): 154 to 1,325 s each on 16 vCPUs (AMD EPYC, Intel Xeon).", "HSE06 single point, 4 runs (177 atoms): 616 to 988 s each on 16 vCPUs (AMD EPYC, Intel Xeon).", "r²SCAN relaxation (177 atoms): 655 s on 16 vCPUs (Intel Xeon)."]}